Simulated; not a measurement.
{"formula": "Sc3Hf4Zr", "space_group": "Pmm2", "property": "electric field gradients and quadrupole couplings", "method": {"name": "r²SCAN", "program": "dft", "known_error": "In our tests on 74 crystals, 83 quadrupole couplings of various elements lay typically 10% from the measured ones, and within 25% four times in five, though small ones can be far off."}, "notes": ["The gradients are for atoms at rest. Vzz is the tensor's principal value of largest size. A coupling is the size of eQVzz/h, for the isotope's tabulated quadrupole moment Q (Stone, IAEA, INDC(NDS)-0833, 2021). A site's number counts its element's sites in the structure's order.", "Spin–orbit coupling is left out, which can move the gradients at and beside Hf. In our tests it moved some heavy elements' by next to nothing, and Bi's in Bi₂Se₃ by over half."], "caution": "Some of these results are doubtful; see the notes after them.", "values": {"sites": {"Sc1": {"Vzz_1e21_V_per_m2": 0.85, "asymmetry": 0.79, "Vzz_axis": "along b", "isotope": "45Sc", "quadrupole_coupling_size_MHz": 4.51, "highest_NQR_line_MHz": 0.903}, "Sc2": {"Vzz_1e21_V_per_m2": 0.42, "asymmetry": 0.77, "Vzz_axis": "along b", "isotope": "45Sc", "quadrupole_coupling_size_MHz": 2.24, "highest_NQR_line_MHz": 0.449}, "Sc3": {"Vzz_1e21_V_per_m2": -0.86, "asymmetry": 0.4, "Vzz_axis": "along c (towards a neighbouring Hf)", "isotope": "45Sc", "quadrupole_coupling_size_MHz": 4.58, "highest_NQR_line_MHz": 0.966}, "Hf1": {"Vzz_1e21_V_per_m2": 18.8, "asymmetry": 0.5, "isotope": "177Hf", "quadrupole_coupling_size_MHz": 1529, "highest_NQR_line_MHz": 319}, "Hf2": {"Vzz_1e21_V_per_m2": -14.2, "asymmetry": 0.76, "isotope": "177Hf", "quadrupole_coupling_size_MHz": 1157, "highest_NQR_line_MHz": 233}, "Hf3": {"Vzz_1e21_V_per_m2": -18.6, "asymmetry": 0.74, "isotope": "177Hf", "quadrupole_coupling_size_MHz": 1515, "highest_NQR_line_MHz": 306}, "Hf4": {"Vzz_1e21_V_per_m2": -19.0, "asymmetry": 0.9, "isotope": "177Hf", "quadrupole_coupling_size_MHz": 1546, "highest_NQR_line_MHz": 302}, "Zr": {"Vzz_1e21_V_per_m2": -6.14, "asymmetry": 0.06, "isotope": "91Zr", "quadrupole_coupling_size_MHz": 26.1, "highest_NQR_line_MHz": 7.84}}}, "structure": {"cell": {"a": 3.155, "b": 4.91, "c": 11.766}, "sites": [["Sc", "1a", 0, 0, 0], ["Sc", "1b", 0, 0.5, 0.1259], ["Sc", "1c", 0.5, 0, 0.5011], ["Hf", "1a", 0, 0, 0.7447], ["Hf", "1b", 0, 0.5, 0.3809], ["Hf", "1c", 0.5, 0, 0.2445], ["Hf", "1d", 0.5, 0.5, 0.8767], ["Zr", "1d", 0.5, 0.5, 0.6267]], "relaxed_in": "r²SCAN", "starting_structure": "a calculated one from the Alexandria database"}, "ground_state": {"method": "r²SCAN", "program": "dft", "energy_above_hull_meV_per_atom": 55, "magnetic_order": "none"}, "notes_on_the_results": {"notes": ["At Hf1, Hf2, Hf3, Hf4 and Zr, a coarser mesh of k-points may change the gradient by up to a quarter, or by 0.04 × 10²¹ V/m² where it is small.", "Where the asymmetry is near 1, Vzz's sign and axis say little."]}, "run_times": {"this_property": ["r²SCAN single point with electric field gradients, 2 runs (8 atoms): 30 s (1,008 k-points) and 35 s (2,184 k-points) on 16 vCPUs."]}}